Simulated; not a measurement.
{"formula": "Ba8Sb5I", "space_group": "I-4", "property": "relaxed structure and formation energy", "method": {"name": "r²SCAN+rVV10", "program": "dft"}, "notes": ["A learned potential took the relaxation's first steps, and DFT finished it. No distortion of lower symmetry was looked for, except any that an order of spins or orbitals brings, so the crystal may be unstable against one.", "The values with spin–orbit coupling rest on a further run, with no atom moved. All the others leave it out.", "The hull is built from a list of measured and predicted phases of these elements, in the same method. Most of those were relaxed by a learned potential and then loosely by DFT, which in a few left the potential's cell as it was.", "A label such as Ba1 counts that element's sites, in the structure's order.", "The formation energy is relative to bcc Ba, rhombohedral Sb and solid I₂.", "Our list of phases has no other structure of this formula, so none was compared.", "The gap in r²SCAN+rVV10 is typically 20 to 30% too narrow, by our tests.", "With spin–orbit coupling a gap in r²SCAN+rVV10 is usually too narrow, so it needn't be nearer the real one than the gap without."], "structure": {"cell": {"a": 10.489, "c": 10.463}, "sites": [["Ba", "8g", 0.0726, 0.3154, 0.9358], ["Ba", "8g", 0.0773, 0.1664, 0.3037], ["Sb", "2a", 0, 0, 0], ["Sb", "8g", 0.1306, 0.2478, 0.6208], ["I", "2c", 0, 0.5, 0.25]], "relaxed_in": "r²SCAN+rVV10", "before_relaxation": {"source": "a calculated one from the Alexandria database", "space_group": "I-4", "cell": {"a": 10.619, "c": 10.6}, "sites": [["Ba", "8g", 0.0704, 0.3129, 0.9335], ["Ba", "8g", 0.0758, 0.1684, 0.3057], ["Sb", "2a", 0, 0, 0], ["Sb", "8g", 0.1306, 0.2474, 0.6208], ["I", "2c", 0, 0.5, 0.25]]}}, "values": {"formation_energy_eV_per_atom": -1.451, "energy_above_hull_meV_per_atom": 0, "cohesive_energy_eV_per_atom": 3.83, "band_gap_eV": 1.23, "gap_is_direct": true, "least_direct_gap_eV": 1.23, "density_g_per_cm3": 5.29, "volume_Å3_per_atom": 41.11, "magnetic_order": "none", "formation_energy_with_spin_orbit_eV_per_atom": -1.451, "band_gap_with_spin_orbit_eV": 1.07, "least_direct_gap_with_spin_orbit_eV": 1.07, "dimensions_of_bonding": 3, "is_polar": false, "nearest_neighbours_Å": {"Ba–Sb": 3.43, "Ba–I": 3.64}, "neighbours": {"Ba1": "5 Sb at 3.43 to 3.85 Å, 1 I at 3.89 Å and 3 Ba (1 at 3.93, 1 at 4.15 and 1 at 4.16 Å)", "Ba2": "5 Sb at 3.47 to 3.72 Å, 1 I at 3.64 Å and 3 Ba (1 at 3.85, 1 at 3.93 and 1 at 4.15 Å)", "Sb1": "8 Ba (4 at 3.46 and 4 at 3.71 Å)", "Sb2": "8 Ba at 3.43 to 3.85 Å", "I": "8 Ba (4 at 3.64 and 4 at 3.89 Å)"}, "lowest_mixture_of_other_formulas": [{"formula": "Ba3Sb2", "space_group": "Pnma", "share_of_atoms": 0.714, "formation_energy_eV_per_atom": -1.299, "structure_is_from": "our own calculations"}, {"formula": "Ba2SbI", "space_group": "R-3m", "share_of_atoms": 0.286, "formation_energy_eV_per_atom": -1.67, "structure_is_from": "OQMD"}], "energy_above_that_mixture_meV_per_atom": -46}, "notes_on_the_results": {"notes": ["The relaxed crystal is itself among the listed phases, one from Alexandria.", "No moments survive from a start with parallel spins.", "The band gap is direct, at Γ."], "on_the_method": {"known_error": "On compounds with a large volume per atom in our tests, it missed measured formation enthalpies by 0.06 eV per atom and volumes by 1.7% on average. Its competing phases and elements may have used any of our builds. Put on one zero, their energies agreed within 0.13 meV per atom in nine of ten, but about one magnetic run in fifty ended in another state."}}, "run_times": {"relaxation_and_ground_state": ["The learned potential PET-MAD, first guess at the structure, which DFT may not use (14 atoms): 11 s on 4 vCPUs (AMD EPYC).", "r²SCAN+rVV10 single point, 2 runs (14 atoms): 13 s (16 k-points) and 52 s (3×3×3 k-mesh, spin-polarised) on 4 vCPUs.", "r²SCAN+rVV10 relaxation, 2 runs (14 atoms): 19 s (4×4×4 k-mesh, 2 steps) and 37 s (3×3×3 k-mesh, 5 steps) on 4 vCPUs.", "r²SCAN+rVV10 single point with band energies, 2 runs (14 atoms, 3×3×3 k-mesh): 17 s (bands at 3 k-points) and 38 s (bands at 27 k-points) on 4 vCPUs (AMD EPYC).", "r²SCAN+rVV10+SOC single point with band energies (14 atoms, 16 k-points, bands at 7 k-points): 70 s on 4 vCPUs (Intel Xeon 6975P-C).", "r²SCAN+rVV10+SOC single point with band energies (14 atoms, 16 k-points, with a search for the band edges over many further k-points): 43 s on 16 vCPUs (Intel Xeon 6975P-C).", "Together these used 29 vCPU-minutes."]}}